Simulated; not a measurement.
{"formula": "Si3N4", "space_group": "P31c", "property": "a dopant's or impurity's charge states, levels and formation energy", "of": {"defect": "Nb on Si's site", "site": ["Si", "6c", 0.082, 0.5124, 0]}, "series": ["Guests on Si's site in Si3N4 (P31c)", "Nb on Si's site in different crystals"], "results": {"r²SCAN": {"method": {"name": "r²SCAN supercell at one k-point, searched from several starting structures in PBEsol, corrected for its size, and set against HSE06's band edges, with the energies of the states that are stable or nearly so from a larger supercell of 168 atoms", "program": "VASP 6.6.1 for the supercells and the alignment of the band edges, and our DFT code for the host's permittivities, gap in HSE06 and competing phases, with our own scripts for the search, the relaxations and the size correction", "known_error": "As it's run here, against 33 measured levels of 4d and 5d metals on a site (21 in Si or Ge), this method was 0.18 eV off on average, or 14% of the gap (35% at worst), and mostly too high, where guessing mid-gap is 26% off. Any that it didn't find in the gap (5) count as at its edge. That passed our mark. As it's run here, 16 levels of single donors were 0.12 eV from measured ones on average, or 39% of their mean depth. It gave no value for 4 more, which may be the harder ones. The tests of the method as it's run here weren't blind: the calculation, and our rules for which values count, were refined after results on those cases had been seen, though nothing was fitted to them. With earlier builds and no larger supercell, a blind test missed our pass mark on 20 donors, whose depths were 0.15 eV from measured ones on average (75% of the mean depth). Formation energies were checked only for 8 interstitial 3d metals in Si, and were 0.43 eV (16%) from measured ones on average, and mostly too low.", "formation_energies": "They are VASP's, all shifted by under 0.01 eV, which is our DFT code's difference from it on single points at a charge of +1, each with its own elements. That is because VASP's PAW files here are lighter."}, "values": {"host_band_gap_in_HSE06_eV": 6.13, "stable_charges": [1, 0, -1, -3], "further_charges_may_be_stable": true, "transition_levels": [{"charges": "+1/0", "above_valence_band_eV": 3.09, "below_conduction_band_eV": 3.04}, {"charges": "0/-1", "above_valence_band_eV": 4.11, "below_conduction_band_eV": 2.02}, {"charges": "-1/-3", "above_valence_band_eV": 5.58, "below_conduction_band_eV": 0.55}], "formation_energy_with_fermi_level_at_valence_band_top_eV": {"+1": -0.3, "0": 2.79, "-1": 6.9, "-2": 12.53, "-3": 18.06, "-4": 24.32, "-5": 31.09}, "formation_energy_with_fermi_level_in_mid_gap_eV": 2.77, "growth_for_these_energies": {"favours_the_defect": "most", "chemical_potentials_from_elements_at_0_K_eV": {"Nb": -1.63, "Si": -1.6}, "in_equilibrium_with": ["N₂ gas at 1000 K and 1 bar", "solid NbN from the Materials Project"]}, "unpaired_electrons": {"+1": 0, "0": 1, "-1": 2, "-3": 0}}, "bader_charges": {"method": "Bader's partition of r²SCAN's density in our DFT code, on VASP's structures and spins, in units of e. They are usually much smaller than formal charges.", "by_the_cell's_charge": {"+1": {"guest": 2.49, "atom_that_it_replaces": 3.21, "nearest_neighbours": [{"element": "N", "count": 4, "mean_charge": -2.06, "in_the_perfect_crystal": -2.41}]}, "0": {"guest": 2.19, "atom_that_it_replaces": 3.21, "nearest_neighbours": [{"element": "N", "count": 4, "mean_charge": -2.16, "in_the_perfect_crystal": -2.41}]}, "−1": {"guest": 1.84, "atom_that_it_replaces": 3.21, "nearest_neighbours": [{"element": "N", "count": 4, "mean_charge": -2.25, "in_the_perfect_crystal": -2.41}]}, "−3": {"guest": 1.49, "atom_that_it_replaces": 3.21, "nearest_neighbours": [{"element": "N", "count": 4, "mean_charge": -2.27, "in_the_perfect_crystal": -2.41}]}}}, "second_code": {"method": "Our DFT code repeated the stable states in r²SCAN as single points on VASP's structures and spins, with its own PAW files and its own energies of the elements. It then searched each for a lower electronic state, with the spin free and the atoms held. The structures, the band edges, any change in a larger supercell and any hydrogen-like estimate are taken from the first calculation, so those aren't checked.", "levels_above_valence_band": {"(+1/0)": {"VASP_eV": 3.09, "dft_eV": 3.08, "difference_as_percent_of_the_gap": -0.2}, "(0/−1)": {"VASP_eV": 4.11, "dft_eV": 4.08, "difference_as_percent_of_the_gap": -0.4}, "(−1/−3)": {"VASP_eV": 5.58, "dft_eV": 5.56, "difference_as_percent_of_the_gap": -0.3}}, "formation_energy_from_the_elements_in_mid_gap": {"VASP_eV": 2.73, "dft_eV": 2.74, "difference_as_percent": 0.1}, "search_by_charge": {"+1": "It found no state more than 0.05 eV lower.", "0": "It found no state more than 0.05 eV lower.", "−1": "It found no state more than 0.05 eV lower.", "−3": "It found no state more than 0.05 eV lower."}}, "g0w0": {"method": "Our DFT code ran G₀W₀ from r²SCAN, without spin–orbit coupling, on the host's own cell, with a k-mesh of 3×2×2, and on the defect's closed shells, with the supercell's 84 sites and one k-point. A closed shell's quasiparticle gives the level with the atoms held, and our own code corrects that for the cell's size, taking its charge as a point. VASP's energy of the relaxation that follows is added where an electron leaves, and subtracted where one arrives. A level that takes several electrons at once is the mean of its steps. These levels weren't converged in the cell's size or checked against measurements, and a d or f level can depend strongly on the functional from which G₀W₀ starts.", "host's_gap_eV": 6.94, "levels": {"(+1/0)": {"r²SCAN's_level_as_percent_of_HSE06's_gap": 50, "G₀W₀'s_level_above_its_valence_band_eV": 3.26, "as_percent_of_its_gap": 47, "steps": [{"from_charge": 1, "to_charge": 0, "G₀W₀'s_level_with_the_atoms_held_eV": 3.89, "r²SCAN's_relaxation_energy_eV": 0.61, "change_in_a_larger_supercell_eV": -0.03}]}}}}, "HSE06": {"method": {"name": "HSE06 supercell at one k-point, with the atoms relaxed from where r²SCAN left them after a search in PBEsol, and corrected for its size, with r²SCAN's changes of energy in a larger supercell of 168 atoms", "program": "Our DFT code, after the semilocal runs in VASP 6.6.1, with our own scripts for the search, the relaxations and the size correction", "known_error": "As it's run here, against 33 measured levels of 4d and 5d metals on a site (21 in Si or Ge), this method was 0.12 eV off on average, or 10% of the gap (32% at worst), and mostly too high, where guessing mid-gap is 26% off. Any that it didn't find in the gap (6) count as at its edge. That passed our mark. As it's run here, 19 levels of single donors were 0.10 eV from measured ones on average, or 32% of their mean depth. It gave no value for 1 more, which may be the harder ones. The tests of the method as it's run here weren't blind: the calculation, and our rules for which values count, were refined after results on those cases had been seen, though nothing was fitted to them. With an earlier build of VASP, no larger supercell and the atoms held, a blind test missed our pass mark on 20 donors, whose depths were 0.13 eV from measured ones on average (59% of the mean depth)."}, "values": {"host_band_gap_eV": 6.13, "stable_charges": [1, 0, -1, -3], "further_charges_may_be_stable": true, "transition_levels": [{"charges": "+1/0", "above_valence_band_eV": 2.87, "below_conduction_band_eV": 3.27}, {"charges": "0/-1", "above_valence_band_eV": 3.97, "below_conduction_band_eV": 2.16}, {"charges": "-1/-3", "above_valence_band_eV": 5.5, "below_conduction_band_eV": 0.63}], "capture_of_a_carrier": {"charge_before": 1, "captures": "electron", "zero_phonon_line_eV": 3.27, "relaxation_energy_eV": 0.69, "mean_phonon_energy_meV": 114, "huang_rhys_factor": 6.0, "classical_barrier_to_nonradiative_capture_eV": 2.41, "emission_peak_if_radiative_eV": 2.58, "emission_width_at_300_K_eV": 0.67}}}, "DD-RSH-CAM": {"method": {"name": "DD-RSH-CAM supercell at one k-point, with the atoms relaxed from where r²SCAN left them after a search in PBEsol, and corrected for its size, with r²SCAN's changes of energy in a larger supercell of 168 atoms", "program": "Our DFT code, after the semilocal runs in VASP 6.6.1, with our own scripts for the search, the relaxations and the size correction", "known_error": "As it's run here, against 31 measured levels of 4d and 5d metals on a site (21 in Si or Ge), this method was 0.17 eV off on average, or 13% of the gap (32% at worst), and mostly too high, where guessing mid-gap is 25% off. Any that it didn't find in the gap (6) count as at its edge. That passed our mark. It gave no value for 2 more. As it's run here, 20 levels of single donors were 0.15 eV from measured ones on average, or 50% of their mean depth, and mostly too deep. The tests of the method as it's run here weren't blind: the calculation, and our rules for which values count, were refined after results on those cases had been seen, though nothing was fitted to them. With an earlier build of VASP, no larger supercell and the atoms held, a blind test missed our pass mark on 17 donors, whose depths were 0.19 eV from measured ones on average (79% of the mean depth)."}, "values": {"host_band_gap_eV": 7.26, "stable_charges": [1, 0, -1, -3, -4], "further_charges_may_be_stable": true, "transition_levels": [{"charges": "+1/0", "above_valence_band_eV": 3.39, "below_conduction_band_eV": 3.87}, {"charges": "0/-1", "above_valence_band_eV": 4.56, "below_conduction_band_eV": 2.7}, {"charges": "-1/-3", "above_valence_band_eV": 6.36, "below_conduction_band_eV": 0.9}, {"charges": "-3/-4", "above_valence_band_eV": 6.85, "below_conduction_band_eV": 0.41}], "capture_of_a_carrier": {"charge_before": 1, "captures": "electron", "zero_phonon_line_eV": 3.87, "relaxation_energy_eV": 0.74, "mean_phonon_energy_meV": 115, "huang_rhys_factor": 6.4, "classical_barrier_to_nonradiative_capture_eV": 3.32, "emission_peak_if_radiative_eV": 3.13, "emission_width_at_300_K_eV": 0.69}}}}, "formation_energy_from_the_elements_in_mid_gap": {"about": "The guest comes from its element at 0 K, and any atom that it replaces returns to its own, so no compound limits their chemical potentials. The Fermi level is in the middle of HSE06's gap, and each method has its own lowest charge there. The elements have r²SCAN's structures and magnetic orders in each method, but for weak moments and moves worth under 0.05 eV, and any change that r²SCAN found in a larger supercell is added in each. Unless it's noted otherwise, the r²SCAN and rev-vdW-DF2 values are VASP's, shifted by our DFT code's difference from it on single points in r²SCAN. The HSE06 value comes from the same code and supercells as its levels, with no dispersion forces. The rev-vdW-DF2 value comes from single points in VASP on r²SCAN's structures and spins, at each charge within 0.5 eV of the lowest in r²SCAN. HSE06's and rev-vdW-DF2's formation energies haven't been checked against measurements. The charge in mid-gap is +1 in r²SCAN, 0 in HSE06, +1 in rev-vdW-DF2. HSE06's value rests on elemental Nb, and a hybrid is poorly suited to a metal with partly filled d bands.", "r²SCAN": {"program": "VASP, shifted towards our DFT code", "charge": 1, "energy_eV": 2.74}, "HSE06": {"program": "our DFT code", "charge": 0, "energy_eV": 2.62, "by_charge_with_fermi_level_at_valence_band_top_eV": {"+1": -0.24, "0": 2.62, "−1": 6.59, "−3": 17.59}}, "rev-vdW-DF2": {"program": "VASP, shifted towards our DFT code", "charge": 1, "energy_eV": 2.96}, "agreement": {"on_the_sign": "they agree", "spread_eV": 0.34, "spread_as_percent_of_the_mean_size": 12}}, "explaining_quantities": {"about": "These are for the first supercell, and the charges that came out stable, except those whose energy is only an estimate. Each functional relaxes from the last one's structure, and stops once it's predicted to gain under 8 meV more (16 in r²SCAN, after its first step), so distances may be a few hundredths of an Å off its own minimum, or still the last one's. One k-point can split bonds that should be equal, by as much as 6% for a soft centre in a narrow gap, and so a splitting of that size doesn't show a real distortion. A guest's move off its site may be false too. Orbitals are Kohn–Sham ones at the supercell's one k-point, which misses the band edges, and count from that functional's own valence-band top with no correction for the cell's charge, so they aren't transition levels. The nearest atoms needn't all be bonded.", "host_band_edges_on_r²SCAN's_structure_with_the_mean_potentials_aligned": {"r²SCAN": {"valence_band_top_eV": 0.0, "conduction_band_bottom_eV": 5.33}, "HSE06": {"valence_band_top_eV": -0.71, "conduction_band_bottom_eV": 5.42}}, "host_static_permittivity_in_r²SCAN_principal_values": [7.6, 7.8, 7.8], "r²SCAN": {"moments_and_shares": "within VASP's atomic spheres", "nearest_atoms_of_the_replaced_atom_Å": {"N": [1.73, 1.74, 1.74, 1.75]}, "by_charge": {"+1": {"nearest_atoms_Å": {"N": [1.92, 1.93, 1.93, 1.94]}, "guest_off_its_site_Å": 0.1, "largest_move_of_a_host_atom_Å": 0.25, "the_cell's_moment_μB": 0, "highest_filled_orbital": {"eV": -0.17, "percent_on_the_guest": 0}, "lowest_empty_orbital": {"eV": 2.68, "percent_on_the_guest": 77}}, "0": {"nearest_atoms_Å": {"N": [1.96, 1.99, 2.0, 2.01]}, "guest_off_its_site_Å": 0.15, "largest_move_of_a_host_atom_Å": 0.31, "the_cell's_moment_μB": 1, "moment_on_the_guest_μB": 0.71, "highest_filled_orbital": {"eV": 2.56, "percent_on_the_guest": 78}, "lowest_empty_orbital": {"eV": 3.25, "percent_on_the_guest": 79}}, "-1": {"nearest_atoms_Å": {"N": [2.0, 2.01, 2.04, 2.14, 2.49]}, "guest_off_its_site_Å": 0.29, "largest_move_of_a_host_atom_Å": 0.39, "the_cell's_moment_μB": 2, "moment_on_the_guest_μB": 1.34, "highest_filled_orbital": {"eV": 3.13, "percent_on_the_guest": 80}, "lowest_empty_orbital": {"eV": 4.85, "percent_on_the_guest": 70}}, "-3": {"nearest_atoms_Å": {"N": [2.02, 2.08, 2.12, 2.23]}, "guest_off_its_site_Å": 0.37, "largest_move_of_a_host_atom_Å": 1.13, "the_cell's_moment_μB": 0, "highest_filled_orbital": {"eV": 3.02, "percent_on_the_guest": 67}, "lowest_empty_orbital": {"eV": 4.37, "percent_on_the_guest": 73}}}}, "HSE06": {"moments_and_shares": "Hirshfeld's and Voronoi's, in our DFT code", "nearest_atoms_of_the_replaced_atom_Å": {"N": [1.73, 1.74, 1.74, 1.75]}, "by_charge": {"+1": {"nearest_atoms_Å": {"N": [1.9, 1.91, 1.92, 1.92]}, "guest_off_its_site_Å": 0.1, "largest_move_of_a_host_atom_Å": 0.24, "the_cell's_moment_μB": 0, "highest_filled_orbital": {"eV": -0.18, "percent_on_the_guest": 0}, "lowest_empty_orbital": {"eV": 3.73, "percent_on_the_guest": 56}}, "0": {"nearest_atoms_Å": {"N": [1.94, 1.97, 1.98, 2.0]}, "guest_off_its_site_Å": 0.16, "largest_move_of_a_host_atom_Å": 0.3, "the_cell's_moment_μB": 1, "moment_on_the_guest_μB": 0.72, "highest_filled_orbital": {"eV": 2.56, "percent_on_the_guest": 59}, "lowest_empty_orbital": {"eV": 4.4, "percent_on_the_guest": 56}}, "-1": {"nearest_atoms_Å": {"N": [1.99, 2.0, 2.02, 2.12, 2.47]}, "guest_off_its_site_Å": 0.28, "largest_move_of_a_host_atom_Å": 0.37, "the_cell's_moment_μB": 2, "moment_on_the_guest_μB": 1.39, "highest_filled_orbital": {"eV": 3.25, "percent_on_the_guest": 58}, "lowest_empty_orbital": {"eV": 5.84, "percent_on_the_guest": 37}}, "-3": {"nearest_atoms_Å": {"N": [2.0, 2.07, 2.11, 2.23]}, "guest_off_its_site_Å": 0.37, "largest_move_of_a_host_atom_Å": 1.12, "the_cell's_moment_μB": 0, "highest_filled_orbital": {"eV": 3.24, "percent_on_the_guest": 47}, "lowest_empty_orbital": {"eV": 5.36, "percent_on_the_guest": 46}}}}, "DD-RSH-CAM": {"moments_and_shares": "Hirshfeld's and Voronoi's, in our DFT code", "nearest_atoms_of_the_replaced_atom_Å": {"N": [1.73, 1.74, 1.74, 1.75]}, "by_charge": {"+1": {"nearest_atoms_Å": {"N": [1.9, 1.91, 1.91, 1.92]}, "guest_off_its_site_Å": 0.1, "largest_move_of_a_host_atom_Å": 0.24, "the_cell's_moment_μB": 0, "highest_filled_orbital": {"eV": -0.19, "percent_on_the_guest": 0}, "lowest_empty_orbital": {"eV": 4.89, "percent_on_the_guest": 55}}, "0": {"nearest_atoms_Å": {"N": [1.93, 1.97, 1.98, 2.0]}, "guest_off_its_site_Å": 0.17, "largest_move_of_a_host_atom_Å": 0.3, "the_cell's_moment_μB": 1, "moment_on_the_guest_μB": 0.74, "highest_filled_orbital": {"eV": 2.43, "percent_on_the_guest": 59}, "lowest_empty_orbital": {"eV": 5.57, "percent_on_the_guest": 55}}, "-1": {"nearest_atoms_Å": {"N": [1.98, 2.01, 2.02, 2.13, 2.47]}, "guest_off_its_site_Å": 0.27, "largest_move_of_a_host_atom_Å": 0.37, "the_cell's_moment_μB": 2, "moment_on_the_guest_μB": 1.43, "highest_filled_orbital": {"eV": 3.23, "percent_on_the_guest": 59}, "lowest_empty_orbital": {"eV": 7.08, "percent_on_the_guest": 32}}, "-3": {"nearest_atoms_Å": {"N": [1.99, 2.08, 2.12, 2.23]}, "guest_off_its_site_Å": 0.37, "largest_move_of_a_host_atom_Å": 1.11, "the_cell's_moment_μB": 0, "highest_filled_orbital": {"eV": 3.48, "percent_on_the_guest": 48}, "lowest_empty_orbital": {"eV": 6.54, "percent_on_the_guest": 44}}, "-4": {"nearest_atoms_Å": {"N": [2.04, 2.15, 2.18, 2.26, 2.51], "Si": [2.47, 2.51]}, "guest_off_its_site_Å": 0.44, "largest_move_of_a_host_atom_Å": 1.18, "the_cell's_moment_μB": 1, "moment_on_the_guest_μB": 0.7, "highest_filled_orbital": {"eV": 4.26, "percent_on_the_guest": 45}, "lowest_empty_orbital": {"eV": 7.31, "percent_on_the_guest": 33}}}}}, "structure": {"host": {"relaxed_in": "r²SCAN", "relaxed_by": "our DFT code", "cell": {"a": 7.753, "c": 5.62}, "sites": [["Si", "6c", 0.082, 0.5124, 0], ["Si", "6c", 0.0863, 0.8328, 0.2922], ["N", "2a", 0, 0, 0.2929], ["N", "2b", "1/3", "2/3", 0.9444], ["N", "6c", 0.0034, 0.6852, 0.0387], ["N", "6c", 0.0456, 0.3902, 0.2727]], "starting_structure": "a calculated one from the Materials Project"}, "defect_in_r²SCAN": {"supercell_vectors_Å": [[3.876, -6.714, 5.62], [-7.753, 0.0, 5.62], [-3.876, -6.714, -5.62]], "the_16_nearest_atoms_from_the_guest_by_charge_Å": {"+1": [["N", -0.4, -1.22, -1.42], ["N", 1.43, 1.25, -0.35], ["N", -1.42, 1.28, 0.28], ["N", 0.14, -0.84, 1.75], ["N", 2.34, -1.19, 0.23], ["Si", 1.63, -1.72, 1.74], ["Si", 2.92, 0.47, 0.04], ["Si", -2.31, 1.66, -1.16], ["N", -1.35, 1.17, -2.53], ["Si", -1.04, -0.52, -2.87], ["Si", 1.11, 2.9, 0.05], ["Si", -1.29, 2.25, 1.72], ["Si", -1.05, -0.48, 2.95], ["Si", -0.35, -2.93, -1.18], ["N", 0.25, 3.03, 1.56], ["N", -1.36, 1.22, 3.09]], "0": [["N", 1.42, 1.29, -0.39], ["N", -0.49, -1.27, -1.45], ["N", 0.06, -0.89, 1.79], ["N", -1.48, 1.32, 0.29], ["N", 2.29, -1.19, 0.24], ["Si", 2.86, 0.47, 0.04], ["Si", 1.55, -1.71, 1.75], ["Si", 1.05, 2.9, 0.06], ["Si", -2.35, 1.65, -1.13], ["Si", -1.12, -0.53, -2.84], ["Si", -1.35, 2.25, 1.71], ["N", -1.43, 1.17, -2.54], ["Si", -1.11, -0.49, 2.94], ["Si", -0.42, -2.93, -1.18], ["N", 0.19, 3.04, 1.57], ["Si", 2.51, -2.26, -1.12]], "-1": [["N", 1.36, 1.42, -0.38], ["N", -0.6, -1.16, -1.54], ["N", 0.02, -0.74, 1.9], ["N", -1.58, 1.42, 0.28], ["N", 2.23, -1.07, 0.25], ["Si", 1.45, -1.58, 1.76], ["Si", 2.78, 0.6, 0.04], ["Si", -0.51, -2.78, -1.19], ["Si", 0.96, 2.99, 0.06], ["Si", -1.22, -0.4, -2.88], ["Si", -2.42, 1.76, -1.12], ["Si", -1.18, -0.35, 2.96], ["Si", -1.43, 2.33, 1.67], ["N", -1.55, 1.29, -2.56], ["Si", 2.42, -2.13, -1.12], ["N", 0.09, 3.16, 1.57]], "-3": [["N", 1.35, 1.34, -0.68], ["N", -1.47, 1.46, -0.09], ["N", -0.52, -1.16, -1.7], ["N", -0.23, -1.74, 1.38], ["Si", -0.98, -0.37, 2.3], ["Si", 1.48, -1.58, 1.37], ["N", 2.35, -1.15, -0.14], ["Si", 2.79, 0.54, -0.29], ["Si", -1.37, 2.31, 1.36], ["Si", 1.0, 2.94, -0.3], ["Si", -0.44, -2.82, -1.55], ["Si", -2.32, 1.76, -1.5], ["Si", -1.09, -0.45, -3.12], ["N", 0.16, 3.16, 1.22], ["N", -1.54, 1.35, 2.75], ["N", -1.4, 1.24, -2.89]]}}}, "notes": {"on all the methods": ["Charges from +1 to −5 were calculated, in a supercell of 84 atoms whose images lie 9.6 Å apart. There, at one mean-value k-point, away from Γ, VASP relaxed 149 defect structures with PBEsol, and then, with r²SCAN, the best at each charge that the defect held. A relaxation stops, often at its first step in the second functional, once it is predicted to gain under 4 meV more in the first or 8 meV in the second (16 after its first step), and that gain is counted. One that runs out of steps may have up to 50 meV left. The size correction (after Kumagai and Oba) uses a static permittivity of 7.6 to 7.8 by axis. Of the structures in PBEsol, 48 began from random distortions on the reported site, at charges of +1, 0, −1, −2, −3 and −4. Where PBEsol left other forms near the best there, the lowest few were relaxed in r²SCAN too. Last, two in PBEsol began from the best structure of a nearby charge. That stage, with its finds carried to nearby charges, lowered the first supercell's own state by 0.08 eV at −2. Each of two sites of Si had its own search through the charges. The numbers here are for the site Si1, on which the defect costs least in r²SCAN, to within 0.05 eV, at a charge of 0.", "The levels on the other site are only for information, and are from r²SCAN's energies in the first supercell, counted from HSE06's valence-band top. On Si2 it costs 0.43 eV more in mid-gap, and has (+1/0) at 3.21 eV; (0/−1) at 4.27 eV; (−1/−2) at 5.43 eV; (−2/−3) at 5.47 eV; (−3/−4) at 5.74 eV.", "Only the nearest neighbours are listed, so longer bonds may be left out.", "An element's sites are numbered in the order in which the structure lists them.", "Every value leaves out spin–orbit coupling, which in r²SCAN hardly changes the host's gap.", "The host was relaxed with its symmetry kept. On a coarser k-mesh that both codes took, VASP's gap with the supercell's PAW files differs from our DFT code's in HSE06 by +0.006 eV (+0.1%), and in DD-RSH-CAM by +0.043 eV (+0.6%). The conduction-band bottom is set by our DFT code's gap, so depths below it from VASP's cells would change by as much against VASP's own.", "DD-RSH-CAM's share of exact exchange comes from the electronic permittivity in r²SCAN, and wasn't made self-consistent. Fitted to the screening in the random-phase approximation on r²SCAN's bands, its inverse range is 1.46 Å⁻¹.", "The search can still miss a lower structure. In 91 settled defects of a random sample, twelve further random starting structures at each charge that they held lowered the least energy at some Fermi level by over 0.1 eV in 11, in r²SCAN's first supercell. The median of those falls was 0.4 eV (17% of the gap), and the largest 1.9 eV. Counting unstable charges too, 27 of 424 states fell by over 0.1 eV. This record's values include no such further random structures.", "At a charge of −2, the stage with random starts replaced the search's earlier state, for a gain of under 0.5 eV. That earlier state didn't go on to any larger supercell or hybrid, where it could be the lower. ", "To scale any error here, 0.1 eV is 1.6% of this crystal's gap in HSE06. The tests and other runs of ours that the methods' notes cite mostly used earlier builds of the programs."], "on r²SCAN": ["Aligned by the mean electrostatic potential, HSE06's valence-band top lies 0.71 eV below r²SCAN's, and its conduction-band bottom 0.09 eV above r²SCAN's, whose gap is 5.33 eV with the supercell's settings. Unless it is said below, a deep level stays put while those edges move, so its depth changes by that edge's shift.", "With r²SCAN, VASP also relaxed the states that are stable or nearly so in a larger supercell, of 168 atoms whose images lie 13.4 Å apart, and corrected them likewise. That changed their energies by −0.01 eV at +1, −0.03 eV at 0, −0.06 eV at −1, −0.09 eV at −2, +0.03 eV at −3 and +0.02 eV at −4. The results include those changes, while the structures and the relaxation that follows a capture are the first cell's. Any other charge takes the change of the nearest one that was repeated. Counting from the valence-band top, the first cell alone gave (+1/0) at 3.11 eV; (0/−1) at 4.13 eV; (−1/−3) at 5.53 eV.", "The level (−1/−3) takes more than one electron at once, but there the charge −2 lies 0.04 eV higher, so near that a negative U isn't shown.", "At a charge of +1, it has 4 N at 1.92 to 1.94 Å, where Si had 4 N at 1.74 Å. At a charge of 0, with one unpaired electron and 89% of the atoms' spin on one Nb, it has 4 N at 1.96 to 2.01 Å, where Si had 4 N at 1.74 Å. At a charge of −1, with two unpaired electrons and 89% of the atoms' spin on one Nb, it has 4 N at 2.00 to 2.14 Å, where Si had 4 N at 1.74 Å, and lies 0.3 Å off the site. At a charge of −3, it has 4 N at 2.02 to 2.23 Å, where Si had 4 N at 1.74 Å, and lies 0.4 Å off the site, and one N atom has moved 1.1 Å away from the defect's site.", "At a charge of −5 it or the atoms near it can rearrange, but the best such structure that was found misses being stable by 0.77 eV where it comes nearest: it has 5 N at 2.13 to 2.55 Å and 3 Si at 2.36 to 2.53 Å, where Si had 4 N at 1.74 Å, and lies 0.5 Å off the site, and one N atom has moved 1.2 Å away from the defect's site.", "Of that relaxation, 0.24 eV is the correction for the cell's size, mostly for the ions' polarisation beyond it. The motion and its forces are only those within the cell. That makes the band 0.65 eV wide at half its height in the cold, and 0.66 eV at 300 K. The two states' parabolas cross 2.0 eV up, which is the classical barrier to capture without light. Any error in HSE06's gap passes into these energies. Stiff modes rule the phonons' mean energy, so the Huang–Rhys factor is a lower bound. This isn't the light of a transition within Nb's own d or f shells, which wasn't calculated. The hole is taken from its band's edge, though by this method it first traps itself in this crystal, by perhaps 0.29 eV, which would lower the zero-phonon line by as much. In our tests of an earlier version of this method in GaN, emission peaks were 0.15 to 0.9 eV too low, or 4 to 26% of its gap.", "Where Nb has a partly filled d or f shell, its levels are less sure, since r²SCAN misplaces such a shell.", "N₂ is taken as no richer than at 1000 K and 1 bar, and all else is at 0 K. With the Fermi level less than 0.30 eV above the valence-band top, or less than 0.11 eV below the conduction-band bottom, its energy is below zero, so it would form until it had pushed the Fermi level back.", "The size correction reaches 4.9 eV in the first supercell, so the energy at a charge of −3, −4 and −5 is less sure. HSE06 often makes so wide a gap too narrow, by a few tenths of an eV or, in the widest, by over 2 eV, so levels may lie further from one edge or both than is given, and one just inside the true gap may be missed. The edges' error also passes into the formation energies of charged states, and of those with a shallow or localised carrier.", "The chemical potentials rest on energies at 0 K in r²SCAN, by our DFT code, of the elements, the host and any competing phases, each relaxed within its symmetry and searched for lower magnetic states in small cells. Those phases were picked from lists of known and predicted crystals by earlier calculations and learned potentials' estimates, so one may have been missed. Unmeasured cells that seem to be only the host with a little of the guest weren't counted."], "on HSE06": ["Our DFT code then relaxed the perfect cell and seven of the defect's structures in HSE06, on the same lattice. The perfect cell's atoms moved by up to 0.01 Å, which gained 0.01 eV, and the defect's structures were given the same moves beforehand. The valence-band top and the gap of 6.13 eV are HSE06's by our DFT code for the crystal's own cell, whose atoms were relaxed likewise, but on a k-mesh and with its symmetry kept. That hardly changed the gap.", "At each structure's end our DFT code searched for a lower electronic state, with the net spin free. The atoms were held in that search, so it can miss a state that is lower only once they have moved. For the states that count it found none more than 0.03 eV lower.", "With r²SCAN, VASP also relaxed the states that are stable or nearly so in a larger supercell, of 168 atoms whose images lie 13.4 Å apart, and corrected them likewise. That changed their energies by −0.01 eV at +1, −0.03 eV at 0, −0.06 eV at −1, −0.09 eV at −2, +0.03 eV at −3 and +0.02 eV at −4. HSE06 wasn't run in that cell, and its energies at those charges are given the same changes. Any other charge takes the change of the nearest one that was repeated.", "As the Fermi level rises through the gap, the defect's charge goes from +1 to 0, then −1, then −3. (+1/0) lies 2.87 eV above the valence-band top and 3.27 eV below the conduction-band bottom. (0/−1) lies 3.97 eV above the valence-band top and 2.16 eV below the conduction-band bottom. (−1/−3) lies 5.50 eV above the valence-band top and 0.63 eV below the conduction-band bottom. It takes more than one electron at once, but there the charge −2 lies 0.07 eV higher, so near that a negative U isn't shown.", "At a charge of +1, it has 4 N at 1.91 Å, where Si had 4 N at 1.74 Å. At a charge of 0, with one unpaired electron and 72% of the atoms' spin on one Nb, it has 4 N at 1.94 to 2.00 Å, where Si had 4 N at 1.74 Å. At a charge of −1, with two unpaired electrons and 70% of the atoms' spin on one Nb, it has 4 N at 1.99 to 2.12 Å, where Si had 4 N at 1.74 Å, and lies 0.3 Å off the site. At a charge of −3, it has 4 N at 2.00 to 2.23 Å, where Si had 4 N at 1.74 Å, and lies 0.4 Å off the site, and one N atom has moved 1.1 Å away from the defect's site.", "At a charge of −5 it can rearrange, but the best such structure that was found misses being stable by 0.62 eV where it comes nearest: it has 5 N at 2.12 to 2.53 Å and 3 Si at 2.36 to 2.53 Å, where Si had 4 N at 1.74 Å, and lies 0.5 Å off the site, and one N atom has moved 1.2 Å away from the defect's site.", "The defect's own relaxation in HSE06 gained 0.02 eV at +1, 0.02 eV at 0, 0.02 eV at −1, 0.03 eV at −2, 0.02 eV at −3, 0.01 eV at −4 and 0.01 eV at −5.", "At a charge of +1 the defect can capture an electron from the conduction-band bottom, which frees 3.27 eV. The atoms then move, by 1.0 amu^½ Å in mass-weighted distance, and give 0.69 eV to phonons, so the emission peaks at 2.58 eV. Of that relaxation, 0.24 eV is the correction for the cell's size, mostly for the ions' polarisation beyond it. The motion and its forces are only those within the cell. By the forces that set off that motion, the phonons' mean energy is 114 meV, and so the Huang–Rhys factor is 6.0. That makes the band 0.66 eV wide at half its height in the cold, and 0.67 eV at 300 K. The two states' parabolas cross 2.4 eV up, which is the classical barrier to capture without light. Any error in HSE06's gap passes into these energies. Stiff modes rule the phonons' mean energy, so the Huang–Rhys factor is a lower bound. This isn't the light of a transition within Nb's own d or f shells, which wasn't calculated. This hybrid's light, as it's calculated here, wasn't checked against measurement.", "Where Nb has a partly filled d or f shell, its levels are less sure, since its starting structures and spins come from semilocal functionals, and a hybrid too can misplace such a shell.", "HSE06 often makes so wide a gap too narrow, by a few tenths of an eV or, in the widest, by over 2 eV, so levels may lie further from one edge or both than is given, and one just inside the true gap may be missed."], "on DD-RSH-CAM": ["Our DFT code then relaxed the perfect cell and seven of the defect's structures in DD-RSH-CAM, on the same lattice. The perfect cell's atoms moved by up to 0.02 Å, which gained 0.04 eV, and the defect's structures were given the same moves beforehand. The valence-band top and the gap of 7.26 eV are DD-RSH-CAM's by our DFT code for the crystal's own cell, whose atoms were relaxed likewise, but on a k-mesh and with its symmetry kept. That widened the gap by 0.02 eV. DD-RSH-CAM's share of exact exchange falls from 100% at short range to 25% at long range, which is the inverse of the crystal's electronic permittivity, and is half way between at 0.3 Å.", "At each structure's end our DFT code searched for a lower electronic state, with the net spin free. The atoms were held in that search, so it can miss a state that is lower only once they have moved. For the states that count it found none more than 0.03 eV lower.", "With r²SCAN, VASP also relaxed the states that are stable or nearly so in a larger supercell, of 168 atoms whose images lie 13.4 Å apart, and corrected them likewise. That changed their energies by −0.01 eV at +1, −0.03 eV at 0, −0.06 eV at −1, −0.09 eV at −2, +0.03 eV at −3 and +0.02 eV at −4. DD-RSH-CAM wasn't run in that cell, and its energies at those charges are given the same changes. Any other charge takes the change of the nearest one that was repeated.", "As the Fermi level rises through the gap, the defect's charge goes from +1 to 0, then −1, then −3, then −4. (+1/0) lies 3.39 eV above the valence-band top and 3.87 eV below the conduction-band bottom. (0/−1) lies 4.56 eV above the valence-band top and 2.70 eV below the conduction-band bottom. (−1/−3) lies 6.36 eV above the valence-band top and 0.90 eV below the conduction-band bottom. It takes more than one electron at once, but there the charge −2 lies 0.06 eV higher, so near that a negative U isn't shown. (−3/−4) lies 6.85 eV above the valence-band top and 0.41 eV below the conduction-band bottom.", "That puts (+1/0) 3.04 eV, (0/−1) 2.02 eV and (−1/−3) 0.55 eV below HSE06's conduction-band bottom.", "At a charge of +1, it has 4 N at 1.91 Å, where Si had 4 N at 1.74 Å. At a charge of 0, with one unpaired electron and 74% of the atoms' spin on one Nb, it has 4 N at 1.93 to 2.00 Å, where Si had 4 N at 1.74 Å. At a charge of −1, with two unpaired electrons and 72% of the atoms' spin on one Nb, it has 4 N at 1.98 to 2.13 Å, where Si had 4 N at 1.74 Å, and lies 0.3 Å off the site. At a charge of −3, it has 4 N at 1.99 to 2.23 Å, where Si had 4 N at 1.74 Å, and lies 0.4 Å off the site, and one N atom has moved 1.1 Å away from the defect's site. At a charge of −4, with one unpaired electron and 68% of the atoms' spin on one Nb, it has 4 N at 2.04 to 2.26 Å and 1 Si at 2.47 Å, where Si had 4 N at 1.74 Å, and lies 0.4 Å off the site, and one N atom has moved 1.2 Å away from the defect's site.", "At a charge of −5 it can rearrange, but the best such structure that was found misses being stable by 0.18 eV where it comes nearest: it has 5 N at 2.11 to 2.52 Å and 3 Si at 2.36 to 2.54 Å, where Si had 4 N at 1.74 Å, and lies 0.5 Å off the site, and one N atom has moved 1.2 Å away from the defect's site.", "The defect's own relaxation in DD-RSH-CAM gained 0.03 eV at +1, 0.03 eV at 0, 0.03 eV at −1, 0.05 eV at −2, 0.04 eV at −3, 0.02 eV at −4 and 0.03 eV at −5.", "At a charge of +1 the defect can capture an electron from the conduction-band bottom, which frees 3.87 eV. The atoms then move, by 1.0 amu^½ Å in mass-weighted distance, and give 0.74 eV to phonons, so the emission peaks at 3.13 eV. Of that relaxation, 0.25 eV is the correction for the cell's size, mostly for the ions' polarisation beyond it. The motion and its forces are only those within the cell. By the forces that set off that motion, the phonons' mean energy is 115 meV, and so the Huang–Rhys factor is 6.4. That makes the band 0.69 eV wide at half its height in the cold, and 0.69 eV at 300 K. The two states' parabolas cross 3.3 eV up, which is the classical barrier to capture without light. Any error in DD-RSH-CAM's gap passes into these energies. Stiff modes rule the phonons' mean energy, so the Huang–Rhys factor is a lower bound. This isn't the light of a transition within Nb's own d or f shells, which wasn't calculated. This hybrid's light, as it's calculated here, wasn't checked against measurement.", "Where Nb has a partly filled d or f shell, its levels are less sure, since its starting structures and spins come from semilocal functionals, and a hybrid too can misplace such a shell.", "In the study in r²SCAN, the last electron at a charge of −4 is bound hardly more deeply, if at all, than one that traps itself in the perfect crystal, which gains 0.35 eV with its self-interaction avoided. So it may belong or pass to the host, and that charge may not be stable."]}, "run_times": ["HSE06 single point, with a search for lower states, in our DFT code, 2 runs (84 atoms): 182 to 1,186 s each on 8 vCPUs (AMD EPYC, Intel Xeon).", "HSE06 relaxation, with a search for lower states, in our DFT code, 8 runs (84 atoms): 106 to 1,401 s each on 8 vCPUs (AMD EPYC, Intel Xeon).", "HSE06 band edges of the host in our DFT code (28 atoms): 16 s on 16 vCPUs (AMD EPYC).", "HSE06 relaxation of the host's own cell in our DFT code (28 atoms): 45 s on 8 vCPUs (AMD EPYC).", "HSE06 band edges of the host in our DFT code (28 atoms): 135 s on 8 vCPUs (Intel Xeon).", "DD-RSH-CAM single point, with a search for lower states, in our DFT code, 2 runs (84 atoms): 237 to 1,328 s each on 8 vCPUs (AMD EPYC, Intel Xeon).", "DD-RSH-CAM relaxation, with a search for lower states, in our DFT code, 8 runs (84 atoms): 117 to 2,865 s each on 8 vCPUs (AMD EPYC, Intel Xeon).", "DD-RSH-CAM band edges of the host in our DFT code (28 atoms): 34 s on 16 vCPUs (AMD EPYC).", "DD-RSH-CAM relaxation of the host's own cell in our DFT code (28 atoms): 90 s on 8 vCPUs (AMD EPYC).", "DD-RSH-CAM band edges of the host in our DFT code (28 atoms): 92 s on 8 vCPUs (AMD EPYC).", "HSE06 single point of a reference in our DFT code, 2 runs (1 to 2 atoms): 13 to 21 s each on 8 vCPUs (AMD EPYC).", "r²SCAN single point, with a search for lower states, in our DFT code, 5 runs (84 atoms): 33 to 154 s each on 8 vCPUs (AMD EPYC, Intel Xeon).", "r²SCAN single point of a reference in our DFT code, 2 runs (1 to 2 atoms): 3 to 9 s each on 8 vCPUs (AMD EPYC, Intel Xeon).", "G₀W₀ of the host in our DFT code (28 atoms): 11 s on 16 vCPUs (AMD EPYC).", "G₀W₀ of a doped supercell in our DFT code (84 atoms): 40 s on 16 vCPUs (AMD EPYC)."]}